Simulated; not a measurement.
{"formula": "Cu2HgGeSe2S2", "space_group": "C2", "property": "point defect", "of": {"defect": "Mg on Cu's site"}, "method": {"name": "HSE06 supercell at one k-point, with the atoms held where r²SCAN left them after a search in PBEsol, and corrected for its size", "program": "VASP 6.6.1, with our DFT code for the band gap and the permittivities, and pydefect 0.10.1 for the correction", "known_error": "Twenty donors' levels were 0.13 eV from measured ones on average, but the eight deeper than 0.1 eV were 0.3 off and the worst 1.2; those tests had no host whose gap r²SCAN closes."}, "notes": ["A shallow level's depth isn't the hybrid's own, since the model takes its mass and permittivity from the study in r²SCAN.", "The remaining notes are on the crystal's structure and ground state.", "The ground state's two gaps alone don't show whether spin–orbit coupling has inverted the bands.", "r²SCAN puts Cu's and Ag's filled d levels too high, so such a compound's gap is typically 0.6 to 1.1 eV too narrow, and can close."], "caution": "Some of these results are doubtful; see the notes after them.", "values": {"host_band_gap_eV": 0.76, "stable_charges": [1, 0], "transition_levels": [{"charges": "+1/0", "above_valence_band_eV": 0.76, "below_conduction_band_eV": 0.0, "kind": "shallow donor"}]}, "structure": {"cell": {"a": 12.11, "b": 5.64, "c": 5.656, "beta": 117.1}, "sites": [["Cu", "4c", 0.2505, 0, 0.2803], ["Hg", "2a", 0, 0.5024, 0], ["Ge", "2b", 0, 0.0176, 0.5], ["Se", "4c", 0.1398, 0.7805, 0.8652], ["S", "4c", 0.1323, 0.234, 0.4036]], "relaxed_in": "r²SCAN", "starting_structure": "a calculated one from the Open Quantum Materials Database"}, "ground_state": {"method": "r²SCAN", "program": "our DFT code", "energy_above_hull_meV_per_atom": 19, "magnetic_order": "none"}, "notes_on_the_results": {"notes": ["Charges from +1 to −1 were calculated, in a supercell of 48 atoms whose images lie 10.4 Å apart. There, at one mean-value k-point, away from Γ, VASP relaxed ten defect structures with PBEsol, and then, with r²SCAN, the best at each charge that the defect held. A relaxation stops, often at its first step in the second functional, once it is predicted to gain under 4 meV more in the first or 8 meV in the second, and that gain is counted. One that runs out of steps may have up to 50 meV left. The size correction (after Kumagai and Oba) uses a static permittivity of 13.8 to 16.2 by axis, from our DFT code's perturbation theory with r²SCAN. That functional gives this crystal a direct gap of only 0.06 eV, so the permittivity is a rough one, from a coarse k-mesh that avoids the points of high symmetry.", "VASP then ran HSE06 on two of the defect's structures and on the perfect cell, with the atoms held. Those are the states that were stable in r²SCAN or might become so, and the hybrid hasn't tested any other charge. The valence-band top is the perfect cell's highest level, moved by r²SCAN's step from its k-point to the true top, and the gap of 0.8 eV is HSE06's by our DFT code. Spin–orbit coupling is left out, and may narrow that gap by up to a few tenths of an eV.", "As the Fermi level rises through the gap, the defect's charge goes from +1 to 0. (+1/0) is shallow: no deeper state of its electron was found, and a hydrogen-like model with a calculated band mass of 0.087 free-electron masses binds it by under 0.01 eV. No negative state was found to be stable in the gap.", "Counting from the valence-band top, the study from r²SCAN's energies, in the same gap, has (+1/0) shallow, under 0.01 eV from the conduction-band bottom by a hydrogen-like model.", "At a charge of +1, it has 2 S at 2.43 Å and 2 Se at 2.54 Å, where Cu had 2 S at 2.27 Å and 2 Se at 2.44 Å.", "In HSE06 some of the charge is in a band at a charge of 0, so that state is left out.", "At a charge of −1 the extra electrons spread widely from each of the search's usual starting structures that settled in PBEsol, whose conduction band lies too low. So four distorted starting structures were relaxed again at a k-point where that band lies 0.24 eV higher. None gave a settled structure with those electrons localised in the gap. A DX centre isn't ruled out.", "These further numbers aren't settled. A state at a charge of 0 isn't counted, since some of the charge is in a band. If it is counted, then by HSE06's own states, at +1 and 0, (+1/0) lies 0.88 eV inside the conduction band. The energy of so spread an electron depends on the cell. At its one k-point, the perfect crystal's lowest empty level lies 1.09 eV above the conduction-band bottom, and the electron gains up to 0.13 eV by exchange with itself.", "With so narrow a gap in r²SCAN the bands are far from parabolic, so the band mass is rough, and so is a shallow level's depth. Only the nearest neighbours are listed, so longer bonds may be left out."]}, "run_times": {"this_property": ["Our DFT code, r²SCAN single point (8 atoms, 60 k-points): 12 s on 4 vCPUs (AMD EPYC).", "Our DFT code, HSE06 single point with band energies, 2 runs (8 atoms, 5×5×5 k-mesh): 2.3 min (bands at 1 k-point) and 3.5 min (bands at 5 k-points) on 16 vCPUs (AMD EPYC).", "Our DFT code, HSE06 single point (8 atoms, 5×5×5 k-mesh): 1.7 min on 16 vCPUs (AMD EPYC).", "Our DFT code, r²SCAN single point with band energies (8 atoms, 5×5×5 k-mesh, bands at 4 k-points): 12 s on 4 vCPUs (AMD EPYC).", "Our DFT code, r²SCAN DFPT permittivity and Born charges with their ground state (8 atoms, 48 k-points): 2.6 min on 16 vCPUs (AMD EPYC).", "Our DFT code, r²SCAN DFPT Γ-point phonons with their ground state (8 atoms, 48 k-points): 14 min on 16 vCPUs (AMD EPYC).", "pydefect, finite-size charge corrections, 11 runs: 2 to 3 s each on 4 vCPUs (AMD EPYC), summing to 23 s.", "Its runs, timed or not, include those on the perfect crystal, and the semilocal search for the defect's structures."]}}